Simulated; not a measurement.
{"formula": "SrNi2IrGa4", "space_group": "R-3m", "property": "relaxed structure and formation energy", "method": {"name": "r²SCAN", "program": "dft", "known_error": "On alloys and other crystals with few anions or none in our tests, it missed measured formation enthalpies by 0.05 eV per atom and volumes by 1.5% on average. Its competing phases and elements may have used any of our builds. Put on one zero, their energies agreed within 0.13 meV per atom in nine of ten, but about one magnetic run in fifty ended in another state."}, "notes": ["A learned potential took the relaxation's first steps, and DFT finished it. No distortion of lower symmetry was looked for, except any that an order of spins or orbitals brings, so the crystal may be unstable against one.", "The values with spin–orbit coupling rest on a further run, with no atom moved. All the others leave it out.", "The hull is built from a list of measured and predicted phases of these elements, in the same method. Most of those were relaxed by a learned potential and then loosely by DFT, which in a few left the potential's cell as it was.", "In our tests the cohesive energies of 22 transition metals missed by 0.4 eV per atom on average, and a compound carries its elements' errors in proportion.", "The states at the Fermi level are averaged over about 0.1 eV.", "A label such as Ga1 counts that element's sites, in the structure's order.", "Our list of phases has no other structure of this formula, so none was compared."], "structure": {"cell": {"a": 4.094, "c": 28.516}, "sites": [["Sr", "3a", 0, 0, 0], ["Ni", "6c", 0, 0, 0.2232], ["Ir", "3b", 0, 0, 0.5], ["Ga", "6c", 0, 0, 0.1311], ["Ga", "6c", 0, 0, 0.409]], "relaxed_in": "r²SCAN", "before_relaxation": {"source": "a calculated one from the Alexandria database", "space_group": "R-3m", "cell": {"a": 4.143, "c": 28.667}, "sites": [["Sr", "3a", 0, 0, 0], ["Ni", "6c", 0, 0, 0.2238], ["Ir", "3b", 0, 0, 0.5], ["Ga", "6c", 0, 0, 0.131], ["Ga", "6c", 0, 0, 0.4079]]}}, "values": {"formation_energy_eV_per_atom": -0.432, "energy_above_hull_meV_per_atom": 101, "cohesive_energy_eV_per_atom": 4.13, "band_gap_eV": 0.0, "states_at_fermi_level_per_eV_per_atom": 0.44, "unenhanced_sommerfeld_coefficient_mJ_per_K2_per_mol_of_atoms": 1.05, "density_g_per_cm3": 8.14, "volume_Å3_per_atom": 17.25, "magnetic_order": "none", "formation_energy_with_spin_orbit_eV_per_atom": -0.428, "band_gap_with_spin_orbit_eV": 0.0, "states_at_fermi_level_with_spin_orbit_per_eV_per_atom": 0.46, "dimensions_of_bonding": 3, "is_polar": false, "nearest_neighbours_Å": {"Ni–Ga": 2.44, "Ir–Ga": 2.57, "Sr–Ga": 3.2}, "neighbours": {"Sr": "6 Ga at 3.20 Å [octahedron, angles 80 to 100°]", "Ni": "7 Ga (3 at 2.44, 3 at 2.56 and 1 at 2.63 Å) and 3 Ir at 2.86 Å", "Ir": "8 Ga (6 at 2.57 and 2 at 2.60 Å) and 6 Ni at 2.86 Å", "Ga1": "4 Ni (3 at 2.44 and 1 at 2.63 Å), 3 Ir at 2.57 Å and 3 Ga at 2.84 Å", "Ga2": "3 Ni at 2.56 Å, 1 Ir at 2.60 Å, 3 Ga at 2.84 Å and 3 Sr at 3.20 Å"}, "shortest_distances_of_other_pairs_Å": {"Sr–Ni": 3.93, "Ni–Ni": 4.0}, "lowest_mixture_of_other_formulas": [{"formula": "SrNi2Ga3", "space_group": "Cmcm", "share_of_atoms": 0.375, "formation_energy_eV_per_atom": -0.506, "structure_is_by_analogy": true}, {"formula": "Ni2Ga3", "space_group": "P-3m1", "share_of_atoms": 0.312, "formation_energy_eV_per_atom": -0.426, "structure_is_from": "the Materials Project"}, {"formula": "SrIr2Ga2", "space_group": "Fddd", "share_of_atoms": 0.312, "formation_energy_eV_per_atom": -0.674, "structure_is_by_analogy": true}], "energy_above_that_mixture_meV_per_atom": 101}, "notes_on_the_results": {"notes": ["The formation energy is relative to fcc Sr (ferromagnetic in r²SCAN, unlike the real metal; the moments lower that metal by about 8 meV per Sr atom), ferromagnetic fcc Ni, fcc Ir and α-Ga.", "No lower state came from starting with parallel or opposed spins."]}, "run_times": {"relaxation_and_ground_state": ["The learned potential PET-OMat, first guess at the structure, which DFT may not use (8 atoms): 13 s on 4 vCPUs (AMD EPYC).", "r²SCAN single point, 8 runs (8 atoms): from 7 s (338 k-points, light settings) to 23 s (338 k-points, spin-polarised, light settings) on 4 vCPUs, summing to 2.2 min.", "r²SCAN single point, 4 runs (16 atoms, spin-polarised, light settings): from 10 s (169 k-points) to 21 s (196 k-points) on 16 vCPUs, summing to 56 s.", "r²SCAN relaxation (8 atoms, 338 k-points, 5 steps): 9 s on 16 vCPUs (AMD EPYC).", "r²SCAN single point with band energies (8 atoms, 392 k-points, bands at 208 k-points): 12 s on 16 vCPUs (AMD EPYC).", "r²SCAN single point with density of states (8 atoms, 144 k-points, 1,152-point k-mesh for the density of states): 28 s on 4 vCPUs (Intel Xeon).", "r²SCAN+SOC single point with density of states (8 atoms, 144 k-points, 1,152-point k-mesh for the density of states): 17 s on 16 vCPUs (AMD EPYC).", "Together these used 36 vCPU-minutes."]}}